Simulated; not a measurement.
{"formula": "PbRe2O8", "space_group": "P31m", "property": "relaxed structure and formation energy", "method": {"name": "r²SCAN", "program": "dft", "known_error": "On oxides and halides in our tests, it missed measured formation enthalpies by 0.07 eV per atom and volumes by 1% on average. Its competing phases and elements may have used any of our builds. Put on one zero, their energies agreed within 0.13 meV per atom in nine of ten, but about one magnetic run in fifty ended in another state."}, "notes": ["A learned potential took the relaxation's first steps, and DFT finished it. No distortion of lower symmetry was looked for, except any that an order of spins or orbitals brings, so the crystal may be unstable against one.", "The values with spin–orbit coupling rest on a further run, with no atom moved. All the others leave it out. In our tests on four compounds of Pb, formation energies lay 0.12 eV per atom below measured enthalpies on average without the coupling, and 0.03 below with it.", "The hull is built from a list of measured and predicted phases of these elements, in the same method. Most of those were relaxed by a learned potential and then loosely by DFT, which in a few left the potential's cell as it was.", "In our tests the cohesive energies of 22 transition metals missed by 0.4 eV per atom on average, and a compound carries its elements' errors in proportion.", "Without spin–orbit coupling, which lowers free atoms of Tl, Pb, Bi and Po, the cohesive energy is too high.", "A label such as Pb1 counts that element's sites, in the structure's order.", "The formation energy is relative to fcc Pb, hcp Re and O₂ molecules.", "Our list of phases has no other structure of this formula, so none was compared.", "The gap in r²SCAN is typically 20 to 30% too narrow, by our tests.", "With spin–orbit coupling a gap in r²SCAN is usually too narrow, so it needn't be nearer the real one than the gap without."], "caution": "Some of these results are doubtful; see the notes after them.", "values": {"formation_energy_eV_per_atom": -1.746, "energy_above_hull_meV_per_atom": 0, "cohesive_energy_eV_per_atom": 5.44, "band_gap_eV": 4.14, "gap_is_direct": true, "least_direct_gap_eV": 4.14, "density_g_per_cm3": 6.78, "volume_Å3_per_atom": 15.75, "magnetic_order": "none", "formation_energy_with_spin_orbit_eV_per_atom": -1.698, "band_gap_with_spin_orbit_eV": 3.89, "least_direct_gap_with_spin_orbit_eV": 3.89, "dimensions_of_bonding": 3, "is_polar": true, "nearest_neighbours_Å": {"Re–O": 1.71, "Pb–O": 2.45}, "neighbours": {"Pb1": "6 O (3 at 2.45 and 3 at 2.68 Å)", "Pb2": "6 O (3 at 2.52 and 3 at 2.53 Å)", "Re1 and Re2": "4 O at 1.71 to 1.74 Å [ReO₄ tetrahedron]", "O1, O4, O5 and O6": "1 Re at 1.73 to 1.74 Å and 1 Pb at 2.45 to 2.68 Å (Re–O–Pb 145 to 155°)", "O2 and O3": "1 Re at 1.71 Å"}, "shortest_distances_of_other_pairs_Å": {"Pb–Re": 3.99}, "lowest_mixture_of_other_formulas": [{"formula": "Re2O7", "space_group": "P2_12_12_1", "share_of_atoms": 0.654, "formation_energy_eV_per_atom": -1.64, "structure_is_from": "the Materials Project"}, {"formula": "PbReO4", "space_group": "Cmcm", "share_of_atoms": 0.218, "formation_energy_eV_per_atom": -1.628, "structure_is_by_analogy": true}, {"formula": "Pb3O4", "space_group": "P4_2/mbc", "share_of_atoms": 0.127, "formation_energy_eV_per_atom": -1.166, "structure_is_from": "the Materials Project"}], "energy_above_that_mixture_meV_per_atom": -169}, "measured": ["Measured on Pb(ReO4)2 (phase not stated): density 6.93 g/cm³.", "Measured: volume 15.33 Å³/atom (diffraction)."], "structure": {"cell": {"a": 11.362, "c": 4.65}, "sites": [["Pb", "1a", 0, 0, 0], ["Pb", "2b", "1/3", "2/3", 0.4539], ["Re", "3c", 0.2882, 0, 0.4886], ["Re", "3c", 0.6206, 0, 0.9864], ["O", "3c", 0.1426, 0, 0.6037], ["O", "3c", 0.2864, 0, 0.1209], ["O", "3c", 0.6154, 0, 0.6188], ["O", "3c", 0.7669, 0, 0.0894], ["O", "6d", 0.1446, 0.4335, 0.6031], ["O", "6d", 0.1473, 0.6235, 0.1018]], "relaxed_in": "r²SCAN", "before_relaxation": {"source": "a calculated one from the Materials Project", "space_group": "P31m", "cell": {"a": 11.368, "c": 4.62}, "sites": [["Pb", "1a", 0, 0, 0], ["Pb", "2b", "1/3", "2/3", 0.4502], ["Re", "3c", 0.2885, 0, 0.4827], ["Re", "3c", 0.6209, 0, 0.978], ["O", "3c", 0.1415, 0, 0.5954], ["O", "3c", 0.2876, 0, 0.1096], ["O", "3c", 0.6162, 0, 0.6048], ["O", "3c", 0.7681, 0, 0.0836], ["O", "6d", 0.1458, 0.4347, 0.5993], ["O", "6d", 0.1484, 0.6233, 0.0926]]}}, "notes_on_the_results": {"notes": ["Through its 6 O, each Pb shares corners with 6 Re. Through its 4 O, each Re shares corners with 3 Pb.", "The relaxed crystal is itself among the listed phases, one from the Materials Project, and the Materials Project or the COD lists a sample in its space group.", "No moments survive from a start with parallel spins.", "The band gap is direct, at L.", "Its band edges weren't searched for again with spin–orbit coupling, so its gap with that may be too wide."]}, "run_times": {"relaxation_and_ground_state": ["The learned potential PET-MAD, first guess at the structure, which DFT may not use (33 atoms): 25 s on 4 vCPUs (AMD EPYC).", "r²SCAN single point, 2 runs (33 atoms, 20 k-points): 22 s and 27 s (spin-polarised) on 4 vCPUs (AMD EPYC).", "r²SCAN relaxation, 2 runs (33 atoms): 16 s (20 k-points, 6 steps) and 17 s (81 k-points, 2 steps) on 16 vCPUs (AMD EPYC).", "r²SCAN single point with band energies, 3 runs (33 atoms, 20 k-points): from 16 s (bands at 20 k-points) to 36 s (bands at 63 k-points) on 16 vCPUs (AMD EPYC), summing to 74 s.", "r²SCAN+SOC single point with band energies (33 atoms, 20 k-points, bands at 6 k-points): 30 s on 16 vCPUs (AMD EPYC).", "Together these used 41 vCPU-minutes."]}}